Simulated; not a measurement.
{"material": "amorphous SiO₂/largely crystalline HfO₂ with an oxide layer of 75% Ge and 25% Ba", "family": "dipole layers between amorphous silica and largely crystalline hafnia", "design": {"dopant": "Ba", "codopant": "Ge", "share": 75}, "added_cations_1e14_per_cm2": {"Ba": 1.81, "Ge": 5.44}, "method": "Learned potentials made this structure. NEP89 quenched the two films, and PET-MAD relaxed them, and then, with every mass set to 25 u, melted the middle of the stack at 5000 K, held it at 3200 K for 4.5 ps, cooled it to 1400 K in 9 ps and then to 100 K, and relaxed it. r²SCAN at 500 eV (PAW, Γ point, dipole correction) then relaxed it for up to 12 steps, towards 0.12 eV/Å. Atoms tagged 0 stayed where the potentials put them, and those tagged 2 moved as one body. The undoped stacks' and crystalline oxides' values were calculated beforehand in the DFT code, with the same PAW files. A threshold shift is the vacuum step of a blank, which is the same stack with a layer of HfO₂, less this stack's.", "check_against_measurements": "This method missed its check: for six elements, differences between mean shifts were 0.32 V off, where 0.25 was allowed and predicting no change gives 0.44. That supports a large change's direction, and not its size. The other quantities are unchecked. No measured shift was compared for Ba. No measured shift was compared for Ge.", "limits": "There is no silicon channel, gate metal or fixed charge, and the layer was put at the interface by hand. The potentials have no explicit long-range electrostatics. PET-MAD's energies favour large dipoles more than r²SCAN's do, so it probably exaggerates differences between layers. The slab's free faces can set its gap. The melt's height is fixed by an assumed volume for each oxide, which the added thickness mostly repeats.", "note": "This is one small glass. Its step scatters from glass to glass by 0.6 to 1.2 V, depending on the layer, so only the mean of many is a prediction. A state's shares are as the DFT code divides it among the atoms, and another division would give other shares.", "zero_of_the_shifts": "The blank only adds HfO₂ to HfO₂, which should shift nothing, yet its vacuum step lies 0.26 ± 0.05 V from that of the stack with no layer, for an unknown cause. So the zero of these shifts is unsure by about that much, and those from the blank were mostly more negative than the measured ones.", "threshold_shift_of_all_cells_V": {"mean": -0.513, "standard_error": 0.077, "cells": 126, "mean_from_the_stack_with_no_layer": -0.243}, "r2SCAN": {"vacuum_step_hafnia_less_silica_eV": -0.177, "slab_gap_eV": 3.639, "highest_filled_state_shares": {"O": 0.94, "Si": 0.0, "Hf": 0.06, "Ba": 0.0, "Ge": 0.0}, "lowest_empty_state_shares": {"O": 0.65, "Si": 0.04, "Hf": 0.06, "Ba": 0.03, "Ge": 0.22}, "threshold_shift_V": -0.791, "largest_force_left_eV_per_angstrom": 0.115, "dopants": {"Ba": {"effective_coordination_number": 4.62, "oxygen_bond_angstrom": 2.673, "share_of_its_oxygens_on_Si": 0.73, "share_of_its_oxygens_on_Hf": 0.64}, "Ge": {"effective_coordination_number": 4.09, "oxygen_bond_angstrom": 1.764, "share_of_its_oxygens_on_Si": 0.14, "share_of_its_oxygens_on_Hf": 0.77}}, "Si_O_Si_bridges": 43, "oxygens_on_one_Si": 10, "O_O_bonds": 0}, "structure_from_the_learned_potentials": {"cell_angstrom": [10.5, 10.5, 29.0], "elements": "O O O Si O O Si O O Si Si Si O O Si Si O Si O Si O Si Si Si O O Si O Si O O O Si Si O O Si O O Si O O Si O O O O O O O O O O Si O Si Si O O Si O O O O O O O O Si O O O O Hf Hf O O O O O O O O Hf Hf O O Hf O O O Hf O O O O Hf Hf O O O O Hf O Hf O O O Hf O Hf Hf O O O O O Hf Hf Hf O O O Hf Hf O O Hf O Hf O O O Hf O Hf O O O O Hf O Hf O O O Ba O O O O O O Ge Ge Ge O O Ge O Ge Ba O O O Ge", "tags": "0110111100111100010000100000110111010111101111010000110011100111100010102121122122212112121111111122221112222122121112211221221112222211211222111111111111111111111111", "positions_angstrom": [[9.99, 1.163, 5.204], [7.461, 1.168, 10.863], [6.928, 0.868, 18.147], [6.334, 0.602, 6.994], [10.439, 8.476, 9.172], [7.405, 6.242, 12.852], [7.907, 5.34, 11.694], [1.794, 1.385, 8.934], [8.33, 4.993, 7.697], [7.31, 4.896, 8.961], [0.262, 1.849, 9.109], [4.655, 9.065, 9.572], [10.048, 9.296, 11.875], [0.04, 3.008, 10.237], [10.016, 8.405, 7.585], [2.273, 7.023, 6.814], [2.165, 5.665, 5.916], [3.276, 4.143, 14.121], [5.89, 4.426, 8.28], [10.462, 2.546, 5.993], [2.137, 4.033, 7.985], [7.879, 7.685, 5.771], [4.047, 3.341, 11.119], [8.198, 4.75, 6.08], [9.816, 9.944, 7.084], [5.176, 10.099, 6.442], [4.969, 8.501, 6.664], [7.59, 0.715, 5.976], [7.137, 2.764, 10.81], [7.108, 5.796, 10.265], [8.616, 7.689, 7.208], [3.206, 1.956, 10.985], [0.21, 4.421, 11.092], [9.817, 9.506, 10.261], [2.608, 6.528, 8.339], [7.811, 3.396, 9.499], [9.007, 10.452, 5.759], [0.537, 4.013, 12.618], [3.646, 4.529, 10.089], [7.134, 10.345, 9.965], [2.022, 10.131, 10.909], [3.49, 7.952, 6.219], [2.759, 8.858, 11.6], [7.057, 3.898, 15.807], [10.034, 0.562, 9.824], [3.554, 9.479, 12.89], [8.546, 9.016, 5.007], [9.441, 5.423, 11.157], [6.987, 0.029, 8.359], [0.841, 7.789, 6.863], [8.214, 6.169, 5.237], [1.482, 3.083, 5.632], [3.782, 8.146, 10.586], [2.759, 9.584, 14.33], [6.249, 7.796, 5.926], [5.566, 3.624, 6.881], [2.44, 5.123, 9.16], [4.526, 4.644, 14.988], [8.245, 9.23, 10.162], [2.477, 4.132, 6.4], [10.492, 2.224, 7.576], [7.708, 3.683, 12.027], [5.832, 9.588, 10.536], [3.895, 10.446, 9.168], [5.544, 2.903, 10.791], [5.664, 2.043, 7.194], [4.088, 3.887, 6.253], [4.992, 8.235, 8.253], [2.779, 0.764, 9.995], [6.736, 4.058, 5.833], [1.245, 5.298, 10.214], [9.41, 3.754, 5.65], [3.529, 0.41, 21.979], [8.633, 0.348, 19.869], [2.117, 5.666, 22.464], [1.017, 5.516, 16.445], [2.239, 9.328, 20.241], [8.738, 2.168, 23.944], [8.74, 9.164, 23.945], [4.985, 8.229, 17.878], [1.002, 0.417, 22.179], [6.253, 3.918, 22.179], [0.68, 9.168, 23.991], [5.502, 4.791, 16.699], [10.033, 0.416, 23.571], [8.45, 1.358, 15.644], [7.005, 9.362, 16.121], [2.118, 9.166, 22.464], [9.792, 3.641, 15.013], [8.738, 5.668, 23.946], [2.45, 2.975, 14.902], [4.204, 4.304, 19.819], [1.349, 9.38, 17.075], [4.825, 9.23, 20.239], [2.209, 1.896, 20.33], [9.173, 10.148, 17.95], [4.093, 7.422, 19.876], [0.516, 5.249, 14.578], [8.781, 7.411, 21.987], [3.488, 9.164, 23.937], [8.781, 0.412, 21.988], [0.679, 2.167, 23.992], [0.854, 8.787, 18.86], [8.757, 3.246, 17.827], [8.714, 7.505, 19.861], [6.254, 0.419, 22.179], [3.528, 3.914, 21.981], [1.0, 3.916, 22.176], [4.781, 7.416, 23.566], [2.601, 5.671, 20.266], [7.369, 9.168, 22.472], [2.116, 2.168, 22.464], [5.24, 5.892, 20.309], [5.927, 2.167, 23.992], [4.812, 2.116, 19.768], [4.821, 2.579, 16.949], [3.586, 0.336, 17.918], [4.781, 0.416, 23.564], [10.033, 3.916, 23.57], [8.799, 3.742, 19.765], [4.004, 5.421, 18.008], [1.003, 7.416, 22.178], [6.254, 7.418, 22.181], [1.677, 5.544, 18.32], [4.781, 3.916, 23.565], [5.928, 5.666, 23.993], [7.786, 7.424, 18.119], [2.866, 1.935, 16.67], [7.528, 9.16, 20.359], [7.368, 2.168, 22.471], [3.486, 2.165, 23.934], [3.488, 5.668, 23.936], [0.681, 5.665, 23.991], [10.033, 7.416, 23.57], [1.101, 1.735, 17.515], [3.266, 9.025, 17.003], [3.53, 7.412, 21.979], [2.564, 3.54, 18.379], [9.975, 9.276, 20.176], [8.778, 3.915, 21.988], [7.368, 5.667, 22.473], [5.928, 9.169, 23.992], [3.737, 0.311, 19.971], [2.577, 7.558, 18.36], [0.315, 4.22, 19.281], [3.308, 8.283, 15.129], [10.363, 1.683, 13.409], [10.25, 7.003, 13.948], [8.121, 5.601, 20.274], [6.184, 3.982, 18.623], [7.582, 2.164, 20.34], [1.141, 9.608, 13.975], [6.102, 6.627, 16.026], [8.545, 3.14, 16.132], [1.073, 2.549, 19.108], [7.966, 0.149, 16.832], [2.362, 5.457, 13.92], [0.062, 6.953, 18.97], [5.881, 2.261, 18.378], [3.082, 0.294, 15.336], [0.399, 8.273, 13.027], [5.186, 6.888, 13.569], [3.892, 3.789, 12.651], [10.051, 1.896, 19.85], [1.751, 7.7, 12.066], [6.527, 7.932, 17.1]]}, "structure_after_r2SCAN": {"cell_angstrom": [10.5, 10.5, 29.0], "elements": "O O O Si O O Si O O Si Si Si O O Si Si O Si O Si O Si Si Si O O Si O Si O O O Si Si O O Si O O Si O O Si O O O O O O O O O O Si O Si Si O O Si O O O O O O O O Si O O O O Hf Hf O O O O O O O O Hf Hf O O Hf O O O Hf O O O O Hf Hf O O O O Hf O Hf O O O Hf O Hf Hf O O O O O Hf Hf Hf O O O Hf Hf O O Hf O Hf O O O Hf O Hf O O O O Hf O Hf O O O Ba O O O O O O Ge Ge Ge O O Ge O Ge Ba O O O Ge", "tags": "0110111100111100010000100000110111010111101111010000110011100111100010102121122122212112121111111122221112222122121112211221221112222211211222111111111111111111111111", "positions_angstrom": [[9.99, 1.163, 5.204], [7.474, 1.174, 10.847], [7.096, 0.933, 18.077], [6.334, 0.602, 6.994], [10.443, 8.464, 9.166], [7.477, 6.301, 12.819], [7.915, 5.342, 11.683], [1.826, 1.361, 8.887], [8.33, 4.993, 7.697], [7.31, 4.896, 8.961], [0.295, 1.834, 9.099], [4.691, 9.075, 9.573], [10.103, 9.308, 11.859], [0.097, 2.987, 10.22], [10.016, 8.405, 7.585], [2.273, 7.023, 6.814], [2.165, 5.665, 5.916], [3.385, 4.227, 14.071], [5.89, 4.426, 8.28], [10.462, 2.546, 5.993], [2.137, 4.033, 7.985], [7.879, 7.685, 5.771], [4.059, 3.33, 11.088], [8.198, 4.75, 6.08], [9.816, 9.944, 7.084], [5.176, 10.099, 6.442], [4.969, 8.501, 6.664], [7.59, 0.715, 5.976], [7.115, 2.76, 10.8], [7.14, 5.823, 10.243], [8.616, 7.689, 7.208], [3.153, 1.976, 10.987], [0.254, 4.374, 11.103], [9.842, 9.511, 10.256], [2.608, 6.528, 8.339], [7.816, 3.406, 9.504], [9.007, 10.452, 5.759], [0.657, 3.994, 12.613], [3.653, 4.532, 10.075], [7.16, 10.347, 9.968], [2.04, 10.118, 10.862], [3.49, 7.952, 6.219], [2.786, 8.855, 11.558], [7.172, 4.003, 15.709], [10.06, 0.547, 9.778], [3.614, 9.504, 12.811], [8.546, 9.016, 5.007], [9.454, 5.326, 11.176], [6.987, 0.029, 8.359], [0.841, 7.789, 6.863], [8.214, 6.169, 5.237], [1.482, 3.083, 5.632], [3.803, 8.139, 10.547], [2.882, 9.646, 14.28], [6.249, 7.796, 5.926], [5.566, 3.624, 6.881], [2.438, 5.125, 9.162], [4.622, 4.717, 14.958], [8.271, 9.234, 10.162], [2.477, 4.132, 6.4], [10.492, 2.224, 7.576], [7.575, 3.725, 12.02], [5.871, 9.568, 10.542], [3.958, 10.477, 9.184], [5.515, 2.82, 10.681], [5.664, 2.043, 7.194], [4.088, 3.887, 6.253], [4.992, 8.235, 8.253], [2.798, 0.769, 9.978], [6.736, 4.058, 5.833], [1.244, 5.295, 10.209], [9.41, 3.754, 5.65], [3.667, 0.502, 21.89], [8.787, 0.426, 19.781], [2.254, 5.759, 22.375], [1.208, 5.642, 16.361], [2.378, 9.442, 20.136], [8.875, 2.26, 23.854], [8.877, 9.256, 23.856], [5.169, 8.303, 17.823], [1.139, 0.509, 22.09], [6.39, 4.011, 22.09], [0.817, 9.26, 23.902], [5.626, 4.872, 16.657], [10.171, 0.509, 23.482], [8.597, 1.448, 15.585], [7.162, 9.442, 16.036], [2.255, 9.259, 22.375], [9.943, 3.745, 15.042], [8.876, 5.761, 23.857], [2.532, 3.093, 14.878], [4.335, 4.373, 19.771], [1.526, 9.457, 16.957], [4.968, 9.319, 20.162], [2.358, 2.001, 20.238], [9.359, 10.231, 17.856], [4.246, 7.504, 19.811], [0.644, 5.321, 14.536], [8.918, 7.504, 21.897], [3.625, 9.257, 23.848], [8.919, 0.504, 21.899], [0.817, 2.26, 23.903], [0.987, 8.892, 18.755], [8.825, 3.308, 17.766], [8.878, 7.59, 19.776], [6.391, 0.511, 22.089], [3.666, 4.006, 21.892], [1.138, 4.009, 22.087], [4.918, 7.509, 23.477], [2.733, 5.75, 20.187], [7.507, 9.26, 22.382], [2.253, 2.26, 22.374], [5.369, 5.963, 20.252], [6.065, 2.259, 23.903], [4.97, 2.198, 19.712], [5.024, 2.653, 16.942], [3.754, 0.417, 17.822], [4.918, 0.508, 23.475], [10.171, 4.008, 23.481], [8.954, 3.84, 19.691], [4.134, 5.531, 17.951], [1.14, 7.508, 22.089], [6.392, 7.511, 22.092], [1.842, 5.645, 18.243], [4.918, 4.009, 23.476], [6.065, 5.759, 23.904], [7.982, 7.518, 18.009], [3.07, 2.039, 16.649], [7.683, 9.248, 20.258], [7.505, 2.26, 22.382], [3.624, 2.257, 23.845], [3.626, 5.76, 23.846], [0.818, 5.758, 23.901], [10.171, 7.508, 23.481], [1.269, 1.807, 17.423], [3.436, 9.093, 16.961], [3.668, 7.505, 21.89], [2.728, 3.616, 18.279], [10.134, 9.366, 20.092], [8.916, 4.008, 21.899], [7.506, 5.76, 22.384], [6.065, 9.261, 23.903], [3.891, 0.396, 19.895], [2.728, 7.661, 18.296], [0.456, 4.302, 19.154], [3.527, 8.396, 15.085], [10.859, 1.688, 13.776], [10.295, 7.034, 13.929], [8.278, 5.695, 20.18], [6.324, 4.108, 18.578], [7.704, 2.259, 20.22], [1.258, 9.56, 13.966], [6.248, 6.696, 15.966], [8.636, 3.225, 16.067], [1.212, 2.632, 19.013], [8.123, 0.223, 16.759], [2.483, 5.54, 13.822], [0.225, 7.047, 18.887], [6.113, 2.367, 18.383], [3.152, 0.444, 15.182], [0.452, 8.287, 12.998], [5.279, 6.971, 13.537], [4.005, 3.791, 12.625], [10.194, 1.99, 19.767], [1.786, 7.699, 12.025], [6.695, 8.008, 17.018]]}, "run_times": ["melt and quench of 2 cells with the learned potential PET-MAD, 64 runs (166 atoms): 2,185 to 6,612 s each on 4 vCPUs (AMD EPYC, Intel Xeon).", "r²SCAN relaxation, 128 runs (166 atoms): 106 to 1,053 s each on 16 vCPUs (AMD EPYC, Intel Xeon).", "HSE06 single point, 4 runs (166 atoms): 388 to 528 s each on 16 vCPUs (AMD EPYC)."]}